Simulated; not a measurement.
{"formula": "CrCoAlB2", "space_group": "Amm2", "property": "plasma frequency and Fermi velocity", "method": {"name": "r²SCAN", "program": "The DFT code and BoltzTraP2 26.3.1", "known_error": "In our tests on 28 metals, its plasma frequencies missed the measured ones by 13% in the median and were mostly too high, most of all in the magnets Fe and FeSn, at 1.7 and 2.6 times the measured."}, "notes": ["BoltzTraP2 interpolated the bands from 1638 irreducible k-points. The sums over the Fermi surface are at 300 K, without spin–orbit coupling. The plasma frequency is Drude's, unscreened. All electrons are taken to have one mean free path λ, which isn't calculated. Correlations that make electrons heavier are left out.", "These are the figures of the magnetic order that is given, and can change much with that order.", "The remaining notes are on the crystal's structure and ground state.", "r²SCAN puts the magnetic metals Cr, Fe and Co too low in energy beside many of their compounds, so one that has been made can seem unstable, most of all where that element is among its competing phases.", "r²SCAN can give a metal moments that are too large, or that the real one lacks, and can choose the wrong order."], "caution": "The crystal's structure or ground state is in some doubt; see the notes after the results.", "values": {"plasma_frequency_eV": 1.81, "rms_fermi_velocity_1e5_m_per_s": 2.29, "resistivity_times_mean_free_path_1e-16_ohm_m2": 35.6, "lowest_plasma_frequency_eV": 0.91, "highest_plasma_frequency_eV": 2.28, "resistivity_times_mean_free_path_along_best_axis_1e-16_ohm_m2": 23.1, "resistivity_times_mean_free_path_along_worst_axis_1e-16_ohm_m2": 123}, "structure": {"cell": {"a": 2.916, "b": 2.888, "c": 10.992}, "sites": [["Cr", "2a", 0, 0, 0], ["Co", "2a", 0, 0, 0.3003], ["Al", "2b", 0.5, 0, 0.6522], ["B", "2b", 0.5, 0, 0.4433], ["B", "2b", 0.5, 0, 0.8551]], "relaxed_in": "r²SCAN", "starting_structure": "a calculated one from the Open Quantum Materials Database"}, "ground_state": {"method": "r²SCAN", "program": "dft", "energy_above_hull_meV_per_atom": 111, "magnetic_order": "antiferromagnetic"}, "notes_on_the_results": {"notes": ["The plasma frequency is 2.28 eV along a, 1.97 along b and 0.91 along c, with a root mean square of 1.81. On their own k-mesh, these sums have 0.22 states per eV and atom at the Fermi level.", "The resistivity times λ is 23.1 × 10⁻¹⁶ Ω m² along a, 30.3 along b and 123 along c, with a harmonic mean of 35.6.", "The remaining notes are on the crystal's structure and ground state.", "Against the structure on which the magnetic orders were first compared, the lowest one's relaxation strains the crystal by up to 1.0% and shifts atoms by up to 0.07 Å."]}, "run_times": {"this_property": ["r²SCAN single point with band energies, 6 runs (10 atoms, 1,008 k-points, spin-polarised): from 14 s (bands at 222 k-points) to 65 s (bands at 632 k-points) on 16 vCPUs, summing to 3.7 min.", "BoltzTraP2, band interpolation and Boltzmann transport, 3 runs (10 atoms, 8 bands): from 4 s (222 irreducible k-points) to 14 s (1,638 irreducible k-points) on 4 vCPUs (Intel Xeon), summing to 25 s.", "Together these used 61 vCPU-minutes."]}}